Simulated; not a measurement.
{"formula": "C22H28CuN2O10", "space_group": "P-1", "property": "relaxed structure and formation energy", "method": {"name": "r²SCAN+rVV10", "program": "dft", "known_error": "On molecular and organic crystals with hydrogen in our tests, none with a Hubbard U, it put 14 formation energies 0.1 eV per atom below their measured enthalpies, and made volumes 5% too small, on average. Its competing phases and elements may have used any of our builds. Put on one zero, their energies agreed within 0.13 meV per atom in nine of ten, but about one magnetic run in fifty ended in another state."}, "notes": ["The hull is built from a list of measured and predicted phases of these elements, in the same method. Most of those were relaxed by a learned potential and then loosely by DFT, which in a few left the potential's cell as it was.", "In our tests the cohesive energies of 22 transition metals missed by 0.4 eV per atom on average, and a compound carries its elements' errors in proportion.", "The formation energy leaves out zero-point energy, which matters with so much hydrogen.", "The cohesive energy is relative to free atoms, and not to free molecules.", "An organic compound can lie far above the hull and still keep, since its bonds change only over high barriers.", "The groups are judged by their atoms' distances, and leave out bonds to metals.", "A label such as H1 counts that element's sites, in the structure's order.", "The formation energy is relative to N₂ molecules, H₂ molecules, fcc Cu, graphite and O₂ molecules.", "Our list of phases has no other structure of this formula, so none was compared.", "r²SCAN binds monovalent Cu in oxides too weakly against divalent Cu and the metal, by about 0.1 eV for each Cu atom in our test against measurement. So it makes Cu₂O unstable against CuO and Cu, though the real one is stable.", "Without a U, the gap in r²SCAN+rVV10 of a compound with moments on an open d shell can be several times too narrow.", "r²SCAN+rVV10 can choose the wrong magnetic order, or give one to a crystal that really has none."], "caution": "Some of these results are doubtful; see the notes after them.", "structure": {"cell": {"a": 7.589, "b": 8.133, "c": 9.216, "alpha": 85.28, "beta": 89.02, "gamma": 79.92}, "sites": [["N", "2i", 0.3308, 0.5229, 0.8794], ["H", "2i", 0.019, 0.4699, 0.3084], ["H", "2i", 0.067, 0.2746, 0.2342], ["H", "2i", 0.1813, 0.4126, 0.0372], ["H", "2i", 0.2193, 0.3035, 0.8785], ["H", "2i", 0.227, 0.3352, 0.3489], ["H", "2i", 0.2349, 0.1827, 0.5872], ["H", "2i", 0.2959, 0.777, 0.8391], ["H", "2i", 0.3969, 0.2932, 1.0026], ["H", "2i", 0.425, 0.4287, 0.682], ["H", "2i", 0.4071, 0.5701, 0.186], ["H", "2i", 0.4953, 0.0465, 0.3215], ["H", "2i", 0.4375, 0.1456, 0.7504], ["H", "2i", 0.4869, 0.6205, 0.7174], ["H", "2i", 0.5283, 0.0368, 0.128], ["Cu", "1a", 0, 0, 0], ["C", "2i", -0.0007, 0.1156, 0.6993], ["C", "2i", 0.0036, 0.2601, 0.4593], ["C", "2i", 0.0848, 0.3396, 0.3308], ["C", "2i", 0.092, 0.1876, 0.5801], ["C", "2i", 0.1892, 0.8822, 0.3163], ["C", "2i", 0.2481, 0.6763, 0.9072], ["C", "2i", 0.2775, 0.8081, 0.4491], ["C", "2i", 0.2794, 0.3746, 0.9538], ["C", "2i", 0.2896, 0.9605, 0.2055], ["C", "2i", 0.4671, 0.4991, 0.7675], ["C", "2i", 0.48, 0.9771, 0.2271], ["O", "2i", 0.0922, 0.052, 0.8097], ["O", "2i", 0.1279, 0.7063, 0.9985], ["O", "2i", 0.1738, 0.7345, 0.5556], ["O", "2i", 0.2248, 0.0218, 0.0841], ["O", "2i", 0.4331, 0.7976, 0.4836]], "relaxed_in": "r²SCAN+rVV10", "before_relaxation": {"source": "a measured one from the Crystallography Open Database", "space_group": "P-1", "cell": {"a": 7.689, "b": 8.541, "c": 9.386, "alpha": 84.87, "beta": 86.96, "gamma": 78.85}, "sites": [["N", "2i", 0.322, 0.5293, 0.8672], ["H", "2i", 0.0298, 0.4546, 0.3324], ["H", "2i", 0.0903, 0.2885, 0.2609], ["H", "2i", 0.1847, 0.4362, 0.0299], ["H", "2i", 0.2091, 0.3355, 0.892], ["H", "2i", 0.2205, 0.3466, 0.3639], ["H", "2i", 0.2243, 0.1887, 0.5953], ["H", "2i", 0.2869, 0.7618, 0.8303], ["H", "2i", 0.372, 0.3254, 0.994], ["H", "2i", 0.4087, 0.4274, 0.6865], ["H", "2i", 0.4365, 0.568, 0.2074], ["H", "2i", 0.4551, 0.0485, 0.3205], ["H", "2i", 0.4598, 0.1044, 0.7638], ["H", "2i", 0.4747, 0.5917, 0.7008], ["H", "2i", 0.4933, 0.0685, 0.1513], ["Cu", "1a", 0, 0, 0], ["C", "2i", 0.0075, 0.1174, 0.7054], ["C", "2i", 0.0181, 0.2601, 0.4719], ["C", "2i", 0.0964, 0.3446, 0.3466], ["C", "2i", 0.1011, 0.1903, 0.5888], ["C", "2i", 0.1755, 0.8875, 0.3118], ["C", "2i", 0.2491, 0.6787, 0.891], ["C", "2i", 0.2594, 0.8142, 0.4421], ["C", "2i", 0.2675, 0.3958, 0.9527], ["C", "2i", 0.274, 0.9697, 0.206], ["C", "2i", 0.4528, 0.4921, 0.7526], ["C", "2i", 0.4565, 0.9981, 0.2306], ["O", "2i", 0.096, 0.0612, 0.8152], ["O", "2i", 0.1369, 0.7182, 0.985], ["O", "2i", 0.1568, 0.7398, 0.5447], ["O", "2i", 0.215, 0.0262, 0.086], ["O", "2i", 0.411, 0.8049, 0.4753]]}}, "values": {"formation_energy_eV_per_atom": -0.374, "energy_above_hull_meV_per_atom": 193, "cohesive_energy_eV_per_atom": 4.77, "band_gap_eV": 1.76, "gap_is_direct": true, "least_direct_gap_eV": 1.76, "density_g_per_cm3": 1.62, "volume_Å3_per_atom": 8.86, "magnetic_order": "ferromagnetic", "kind_of_order_is_decided_in_this_method": false, "net_moment_μB_per_formula_unit": 1.0, "covalent_groups_of_non_metals_per_formula_unit": {"C3H7NO": 2, "C8H7O4": 2}, "dimensions_of_bonding": 0, "is_polar": false, "nearest_neighbours_Å": {"H–C": 1.08, "C–O": 1.22, "N–C": 1.34, "C–C": 1.35, "Cu–O": 1.92}, "neighbours": {"N": "3 C (1 at 1.34 and 2 at 1.45 Å)", "H1, H2, H3, H4, H5, H6, H7, H8, H9, H10, H11, H12, H13 and H14": "1 C at 1.08 to 1.10 Å", "Cu": "6 O (2 at 1.92, 2 at 1.93 and 2 at 2.42 Å) [CuO₆ octahedron, uneven bonds, angles 85 to 95°]", "C1, C2 and C9": "1 O at 1.26 to 1.35 Å and 2 C at 1.35 to 1.49 Å", "C3 and C11": "3 H at 1.09 Å and 1 C at 1.48 to 1.49 Å", "C4": "1 H at 1.08 Å and 2 C at 1.35 and 1.43 Å (C–C–C 121°)", "C5": "3 C at 1.44 Å", "C6": "1 H at 1.10 Å, 1 O at 1.24 Å and 1 N at 1.34 Å (O–C–N 125°)", "C7": "2 O at 1.22 and 1.41 Å and 1 C at 1.44 Å", "C8 and C10": "3 H at 1.09 to 1.10 Å and 1 N at 1.45 Å", "O1 and O4": "1 C at 1.26 to 1.27 Å and 1 Cu at 1.92 to 1.93 Å (C–O–Cu 126 to 128°)", "O2": "1 C at 1.24 Å and 1 Cu at 2.42 Å (C–O–Cu 114°)", "O3": "2 C at 1.35 and 1.41 Å (123° apart)", "O5": "1 C at 1.22 Å"}, "lowest_mixture_of_other_formulas": [{"formula": "H2O", "space_group": "R-3", "share_of_atoms": 0.381, "formation_energy_eV_per_atom": -1.067, "structure_is_from": "the Materials Project"}, {"formula": "C", "share_of_atoms": 0.341}, {"formula": "NH3·H2O", "space_group": "Pbca", "share_of_atoms": 0.222, "formation_energy_eV_per_atom": -0.675}, {"formula": "CH4", "space_group": "I-43m", "share_of_atoms": 0.04, "formation_energy_eV_per_atom": -0.258, "structure_is_from": "the Materials Project"}, {"formula": "Cu", "share_of_atoms": 0.016}], "energy_above_that_mixture_meV_per_atom": 193}, "measured": ["Measured at 173 K: a = 7.689 Å, b = 8.541 Å, c = 9.386 Å, α = 84.87°, β = 86.96° and γ = 78.85° (Bouchama et al., Acta Crystallographica E, 2007; COD 2214963). The relaxed volume is 7.3% smaller. In the measured cell, the relaxed fractional coordinates put every atom but H within 0.24 Å of its measured place, and every H within 0.42 Å. A measured place of H is often rough, above all where it was found with X-rays, which hardly see H and put it too near the atom that it is bonded to."], "notes_on_the_results": {"notes": ["DFT reaches this structure both by itself and after a learned potential has taken the relaxation's first steps. No distortion of lower symmetry was looked for, except any that an order of spins or orbitals brings, so the crystal may be unstable against one.", "Another state ties with parallel spins, which are shown by convention.", "Its volume ends 7% smaller than in the measured structure from which it began. The calculation leaves out thermal and zero-point expansion.", "The strongest bonds, judged by their lengths, form separate CuC₂₂O₁₀N₂H₂₈ groups, and the shortest contact between those is H–H at 2.13 Å. Between atoms other than H it is C–O at 3.11 Å.", "The magnetic order is undecided, since the lowest states are too close to rank with confidence. The spins lie 7.6 Å or more apart and hardly couple, so they would be paramagnetic at all but the lowest temperatures.", "The band gap is direct, at the zone-boundary point k = (0.5, 0.5, 0.5). Both edges of the gap belong to the minority spin. The valence bands are as high at the zone-boundary point k = (0.5, 0.5, 0), to within 0.01 eV. The conduction bands are as low at the zone-boundary point k = (0.5, 0, 0), to within 0.01 eV. Here k is in the reciprocal axes of the conventional cell."]}, "run_times": {"relaxation_and_ground_state": ["The learned potential PET-MAD, first guess at the structure, which DFT may not use (63 atoms): 60 s on 4 vCPUs (AMD EPYC).", "r²SCAN+rVV10 single point, 16 runs: from 10 s (63 atoms, 3×3×3 k-mesh, light settings) to 25 s (126 atoms, 12 k-points, spin-polarised, light settings) on 16 vCPUs, summing to 4.5 min.", "r²SCAN+rVV10 relaxation, 5 runs (spin-polarised): from 25 s (63 atoms, 12 k-points, 11 steps) to 1.7 min (63 atoms, 3×3×3 k-mesh, 13 steps) on 16 vCPUs (AMD EPYC), summing to 4.9 min.", "r²SCAN+rVV10 single point with band energies, 2 runs (63 atoms, 80 k-points, spin-polarised): 59 s (bands at 80 k-points) and 2.2 min (bands at 38 k-points) on 16 vCPUs.", "Together these used 3.4 vCPU-hours."]}}